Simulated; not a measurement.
{"formula": "Cu2InAlSe2S2", "space_group": "P1", "property": "Seebeck coefficient against doping and temperature", "of": {"carriers": "holes"}, "method": {"name": "Boltzmann equation at a constant relaxation time, on HSE06's bands with spin–orbit coupling, as our own script fitted them to its levels and r²SCAN's", "program": "The DFT code and BoltzTraP2 26.3.1", "known_error": "In our tests on 16 doped crystals with gaps under 1 eV in r²SCAN, it missed 66 measured coefficients by 20 μV/K in the median, and nine in ten by under 70."}, "notes": ["BoltzTraP2 interpolated the bands from 685 k-points that symmetry leaves distinct, and misses further points near the edges by about 2 meV.", "Each mass is that of one parabolic band with as many holes and the same conductivity or Seebeck coefficient.", "The values without an axis are for grains of all orientations side by side. In so low a symmetry the axes are the conductivity's principal ones, which are found anew at each doping and temperature.", "While one sign of carrier conducts, the coefficient depends on how the relaxation time changes with energy, and not on its length. The second set of values has scattering in proportion to the density of states, which in doped crystals missed measurements by more, nearly always falling short, and sometimes had the wrong sign.", "Doping only moves the Fermi level in the static crystal's bands, which is crude at 10²¹ per cm³. Phonon drag and polarons are left out, and whether the crystal can be so doped or so heated isn't calculated.", "The remaining notes are on the crystal's structure and ground state.", "r²SCAN puts Cu's and Ag's filled d levels too high, so such a compound's gap is typically 0.6 to 1.1 eV too narrow, and can close."], "caution": "Some of these results are doubtful; see the notes after them.", "structure": {"cell": {"a": 5.549, "b": 5.551, "c": 6.771, "alpha": 114.16, "beta": 113.85, "gamma": 89.99}, "sites": [["Cu", "1a", 0, 0, 0], ["Cu", "1a", 0.2832, 0.7797, 0.4997], ["In", "1a", 0.7431, 0.2795, 0.4994], ["Al", "1a", 0.5016, 0.5426, 0.9993], ["Se", "1a", 0.1521, 0.1461, 0.7635], ["Se", "1a", 0.8877, 0.4157, 0.2354], ["S", "1a", 0.3633, 0.8808, 0.2343], ["S", "1a", 0.6178, 0.6704, 0.7644]], "relaxed_in": "r²SCAN", "starting_structure": "a calculated one from the Open Quantum Materials Database"}, "values": {"net_doping_per_cm3": [1e+18, 1e+19, 1e+20, 1e+21], "seebeck_coefficient_microvolt_per_K": {"300 K": [529, 336, 175, 77], "600 K": [674, 477, 289, 135], "900 K": [747, 549, 354, 177]}, "seebeck_coefficient_with_scattering_by_density_of_states_microvolt_per_K": {"300 K": [426, 235, 85, 29], "600 K": [557, 360, 178, 57], "900 K": [637, 439, 248, 93]}, "seebeck_coefficient_by_axis_microvolt_per_K": {"best conducting": {"300 K": [509, 316, 155, 66], "600 K": [648, 451, 265, 122], "900 K": [726, 528, 334, 164]}, "second": {"300 K": [548, 353, 183, 77], "600 K": [679, 482, 291, 135], "900 K": [748, 550, 354, 176]}, "third": {"300 K": [601, 408, 239, 96], "600 K": [738, 540, 344, 158], "900 K": [787, 589, 391, 197]}}, "conductivity_over_relaxation_time_1e18_per_ohm_m_s": {"300 K": [0.035, 0.34, 3.1, 27], "600 K": [0.029, 0.29, 2.8, 24], "900 K": [0.024, 0.24, 2.4, 22]}, "conductivity_over_relaxation_time_by_axis_1e18_per_ohm_m_s": {"best conducting": {"300 K": [0.065, 0.63, 5.3, 34], "600 K": [0.044, 0.44, 4.1, 31], "900 K": [0.033, 0.33, 3.2, 27]}, "second": {"300 K": [0.03, 0.3, 2.9, 25], "600 K": [0.027, 0.27, 2.6, 23], "900 K": [0.023, 0.23, 2.3, 20]}, "third": {"300 K": [0.01, 0.11, 1.2, 20], "600 K": [0.016, 0.16, 1.6, 19], "900 K": [0.017, 0.17, 1.7, 18]}}, "undoped_seebeck_coefficient_microvolt_per_K": {"900 K": -642}, "undoped_seebeck_coefficient_with_scattering_by_density_of_states_microvolt_per_K": {"900 K": -944}, "undoped_seebeck_coefficient_by_axis_microvolt_per_K": {"best conducting": {"900 K": -576}, "second": {"900 K": -673}, "third": {"900 K": -684}}, "undoped_conductivity_over_relaxation_time_1e18_per_ohm_m_s": {"900 K": 0.00015}, "undoped_conductivity_over_relaxation_time_by_axis_1e18_per_ohm_m_s": {"best conducting": {"900 K": 0.00016}, "second": {"900 K": 0.00015}, "third": {"900 K": 0.00013}}, "undoped_carriers_of_each_sign_per_cm3": {"900 K": 980000000000000.0}, "fermi_level_below_the_valence_band_top_eV": {"300 K": [-0.09, -0.03, 0.05, 0.19], "600 K": [-0.25, -0.13, -0.01, 0.16], "900 K": [-0.45, -0.27, -0.09, 0.12]}, "conductivity_mass_in_electron_masses": {"300 K": [0.8, 0.82, 0.9, 1.1], "600 K": [0.98, 0.98, 1.0, 1.2], "900 K": [1.2, 1.2, 1.2, 1.3]}, "seebeck_mass_in_electron_masses": {"300 K": [1.3, 1.4, 1.7, 2.7], "600 K": [2.0, 2.0, 2.2, 2.6], "900 K": [2.4, 2.4, 2.4, 2.6]}, "highest_power_factor_over_relaxation_time_1e10_W_per_m_K2_s": {"300 K": 16, "600 K": 45, "900 K": 67}, "doping_at_that_power_factor_per_cm3": {"300 K": 9e+20, "600 K": 1e+21, "900 K": 1e+21}, "seebeck_coefficient_at_that_power_factor_microvolt_per_K": {"300 K": 80, "600 K": 135, "900 K": 177}, "with_a_coefficient_of_at_least_100_microvolt_per_K": {"highest_power_factor_over_relaxation_time_1e10_W_per_m_K2_s": {"300 K": 15}, "doping_at_that_power_factor_per_cm3": {"300 K": 5e+20}, "seebeck_coefficient_at_that_power_factor_microvolt_per_K": {"300 K": 101}}, "gap_of_these_bands_eV": 1.71}, "ground_state": {"method": "r²SCAN", "program": "dft", "energy_above_hull_meV_per_atom": 42, "magnetic_order": "none"}, "notes_on_the_results": {"notes": ["The bands are r²SCAN's, corrected by a fit to HSE06's own levels at 46 k-points. Near the edges the fit misses a point that is left out of it by about 7 meV, on average.", "The bands have a gap of 1.71 eV, against a gap of 0.91 eV in r²SCAN with spin–orbit coupling.", "Within 0.3 eV of their top, the valence bands have maxima at Γ (one valley) and at Γ (one valley, 0.07 eV lower).", "The undoped values hang on the gap, and the coefficient above all on the assumption that electrons and holes have the same relaxation time. At 900 K they hold only for a perfect crystal, since a real one's defects can outnumber so few carriers. At 900 K the coefficient can be tens of μV/K off, since the sums count no state over 18 kT from the Fermi level. At 300 and 600 K the gap is too wide for the sums to give them.", "The highest power factor is sought among the dopings of 10¹⁷ to 10²¹ per cm³ that give the coefficient the carriers' own sign, and leave the Fermi level within 0.5 eV of the gap. At 600 and 900 K it is still rising at one of those limits. At 300 K its coefficient is under 100 μV/K in size, so the carriers' own conduction of heat would leave a poor thermoelectric."]}, "run_times": {"this_property": ["r²SCAN+SOC single point with band energies, 9 runs (8 atoms, 150 k-points): from 24 s (bands at 13 k-points) to 55 s (bands at 101 k-points) on 16 vCPUs (AMD EPYC), summing to 6.5 min.", "Gaussian-process model of a hybrid's correction to the bands, 3 runs: 4 to 6 s each on 4 vCPUs (AMD EPYC), summing to 15 s.", "HSE06+SOC single point with band energies, 2 runs (8 atoms, 3×3×3 k-mesh, light settings): 82 s (bands at 14 k-points) and 2.0 min (bands at 18 k-points) on 16 vCPUs (AMD EPYC).", "BoltzTraP2, band interpolation and Boltzmann transport (8 atoms, 10 bands, 685 irreducible k-points): 13 s on 4 vCPUs (Intel Xeon).", "BoltzTraP2, band interpolation and search for valleys (8 atoms, 10 bands, 685 irreducible k-points): 11 s on 4 vCPUs (AMD EPYC).", "Together these used 2.7 vCPU-hours."]}}